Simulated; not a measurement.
{"formula": "Ta4NbRh", "space_group": "Cmmm", "property": "electron–phonon coupling and superconductivity", "method": {"name": "Harmonic phonons and their coupling to the electrons by linear response in r²SCAN, without spin–orbit coupling, and then the isotropic Eliashberg equations, with an assumed μ* of 0.13, the conventional value (arXiv:cond-mat/9604124), which we take at the phonons' root mean square energy", "program": "dft", "known_error": "In our tests on 39 superconductors it gave 0.3 to 5.5 times the measured transition temperature, and typically 1.3 times, on 20 its λ was typically 1.5 times the value inferred from experiment, and a few metals that hardly superconduct, or don't, got transitions of up to 12 K."}, "notes": ["The mesh of phonons stands for a supercell 14 Å wide. The electrons' smearing of 0.4 eV, with which the phonons were calculated, can hide a weak charge-density wave. For the sums over the Fermi surface, the phonons and their coupling were interpolated onto a much denser mesh.", "Spin–orbit coupling is left out, which may matter with Ta.", "A transition temperature of zero means that none was found down to 0.1 K."], "caution": "Some of these results are doubtful; see the notes after them.", "structure": {"cell": {"a": 4.555, "b": 9.889, "c": 4.564}, "sites": [["Ta", "4i", 0, 0.3353, 0], ["Ta", "4j", 0, 0.1622, 0.5], ["Nb", "2a", 0, 0, 0], ["Rh", "2c", 0.5, 0, 0.5]], "relaxed_in": "r²SCAN", "starting_structure": "a calculated one from the Alexandria database"}, "values": {"electron_phonon_coupling_lambda": 0.27, "lambda_by_the_element_that_moves": {"Ta": 0.18, "Nb": 0.04, "Rh": 0.05}, "three_lowest_branches_share_of_lambda_percent": 20, "most_strongly_coupled_share_of_the_zone_that_gives_half_of_lambda_percent": 42, "superconducting_temperature_K": 0.0, "superconducting_temperature_at_other_mu_star_K": {"0.10": 0, "0.16": 0}, "superconducting_temperature_anisotropic_K": 0.0, "sommerfeld_coefficient_with_phonon_enhancement_mJ_per_K2_per_mol_of_formula_units": 9.0, "states_of_both_spins_at_fermi_level_per_eV_per_atom": 0.5, "plasma_energy_eV": 5.0, "root_mean_square_fermi_speed_1e6_m_per_s": 0.57, "coupling_weighted_logarithmic_mean_phonon_energy_meV": 17, "coupling_weighted_root_mean_square_phonon_energy_meV": 19, "lambda_times_mean_square_phonon_energy_meV2": 95, "phonon_energy_below_which_half_of_lambda_lies_meV": 18, "highest_phonon_energy_meV": 30}, "ground_state": {"method": "r²SCAN", "program": "dft", "energy_above_hull_meV_per_atom": 9, "magnetic_order": "none"}, "notes_on_the_results": {"notes": ["The density of states is averaged over much less than 0.1 eV, and a mean over that range differs from it.", "With an eighth of the points on the mesh for the Fermi surface, λ comes out within 1%. The full mesh's density of states is within 3% of the converged one. The phonons' own mesh wasn't refined. The phonons were calculated directly at none of the wavevectors that would double the primitive cell, so an instability there could be missed."]}, "run_times": {"this_property": ["r²SCAN single point, 2 runs (6 atoms): 6 s (96 k-points) and 18 s (864 k-points) on 4 vCPUs (Intel Xeon).", "r²SCAN relaxation (6 atoms, 420 k-points, 2 steps): 13 s on 4 vCPUs (Intel Xeon).", "r²SCAN DFPT electron–phonon coupling with its ground state, Boltzmann resistivity and Eliashberg equations (6 atoms, 6×6×6 k-mesh, 3×3×3 q-mesh, 18×18×18 fine k- and q-mesh): 17 min on 60 vCPUs (Intel Xeon).", "Together these used 17 vCPU-hours."]}}